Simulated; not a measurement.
{"formula": "Tl3In3SnI8", "space_group": "R-3m", "property": "orbital make-up of the electronic states", "method": {"name": "r²SCAN+rVV10, with Löwdin's projections of the states", "program": "our DFT code", "known_error": "In our tests on 61 crystals, our DFT code and VASP agreed within 0.05 eV on a centre and 1 point on a share nine times in ten, but another choice of orbitals often changes a share by 10 to 60% of itself, and typically moves a centre by 0.1 eV, or by 0.3 for an early metal's d and 0.7 for a metal's p."}, "notes": ["Our DFT code projects the states on free atoms' orbitals, made orthogonal by Löwdin's method, and our own script averages over energy, so counts and shares are approximate.", "A shell's centre is the mean energy of the middle 80% of its filled states, over all its element's atoms, and its marks are the means around their 10% and 90% points. Its count includes its share of the bonds, so a formally empty shell has one too.", "Energies are from the valence-band top, and states are counted down to −17 eV. A shell may have gaps between its marks, so its centre is a mean and needn't be a level. Weight in a distant band can pull a mark far out, and the centre too.", "The shares of the highest filled and the lowest empty state are means over any states that are degenerate with them. Those within 0.3 eV can differ, since a flatter band nearby can outweigh that state.", "The rest of the states lies in shells that aren't named, such as most elements' outer s, or in no orbital, as between the atoms.", "These states are calculated without spin–orbit coupling, which would split I 5p, In 5p, Sn 5p and Tl 6p.", "The remaining notes are on the crystal's structure and ground state.", "Without spin–orbit coupling, the gap in r²SCAN+rVV10 of a halide of Tl or Pb is typically about 10% too narrow.", "With spin–orbit coupling a gap in r²SCAN+rVV10 is usually too narrow, so it needn't be nearer the real one than the gap without."], "values": {"filled_shells": {"Tl 6s": {"electrons_per_atom": 2.0, "centre_eV": -4.76, "lower_mark_eV": -5.7, "upper_mark_eV": -1.3}, "Tl 6p": {"electrons_per_atom": 1.0, "centre_eV": null, "lower_mark_eV": null, "upper_mark_eV": -1.2}, "In 5s": {"electrons_per_atom": 1.9, "centre_eV": -3.01, "lower_mark_eV": -4.8, "upper_mark_eV": -0.5}, "In 5p": {"electrons_per_atom": 1.0, "centre_eV": null, "lower_mark_eV": null, "upper_mark_eV": -1.8}, "Sn 5s": {"electrons_per_atom": 2.0, "centre_eV": -5.93, "lower_mark_eV": -7.6, "upper_mark_eV": -0.9}, "Sn 5p": {"electrons_per_atom": 1.6, "centre_eV": null, "lower_mark_eV": null, "upper_mark_eV": -2.6}, "I 5p": {"electrons_per_atom": 5.2, "centre_eV": -2.43, "lower_mark_eV": -4.3, "upper_mark_eV": -1.0}}, "shares_within_0.3_eV_of_the_valence_band_top_percent": {"I 5p": 52, "In 5s": 31, "Tl 6s": 11, "Tl 6p": 3, "In 5p": 1, "the rest": 2}, "shares_within_0.3_eV_of_the_conduction_band_bottom_percent": {"In 5p": 32, "Tl 6p": 28, "Sn 5p": 20, "I 5p": 5, "the rest": 15}, "shares_of_the_highest_filled_state_percent": {"I 5p": 55, "In 5s": 31, "Tl 6s": 13, "the rest": 2}, "shares_of_the_lowest_empty_state_percent": {"In 5p": 41, "Tl 6p": 41, "the rest": 18}}, "structure": {"cell": {"a": 9.716, "c": 23.943}, "sites": [["Tl", "9d", 0.5, 0, 0.5], ["In", "9e", 0.5, 0, 0], ["Sn", "3a", 0, 0, 0], ["I", "6c", 0, 0, 0.2511], ["I", "18h", 0.1565, 0.8435, 0.0773]], "relaxed_in": "r²SCAN+rVV10", "starting_structure": "a calculated one from the Alexandria database"}, "ground_state": {"method": "r²SCAN+rVV10", "program": "our DFT code", "energy_above_hull_meV_per_atom": 54, "magnetic_order": "none"}, "notes_on_the_results": {"notes": ["Part of Tl 6p lies far down, among the s bands, which pull its lower mark down to −12.7 eV, and can pull its centre too, which comes out at −4.11 eV, so neither is given as a value.", "Part of In 5p lies far down, among the s bands, which pull its lower mark down to −12.7 eV, and can pull its centre too, which comes out at −4.05 eV, so neither is given as a value.", "Part of Sn 5p lies far down, among the s bands, which pull its lower mark down to −10.7 eV, and can pull its centre too, which comes out at −3.84 eV, so neither is given as a value."]}, "run_times": {"this_property": ["Our DFT code, r²SCAN+rVV10 single point with density of states (15 atoms, 4×4×4 k-mesh, 7×7×7 k-mesh for the density of states): 58 s on 16 vCPUs (Intel Xeon)."]}}